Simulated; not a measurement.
{"formula": "MnRu6Ga5", "space_group": "Cmmm", "property": "relaxed structure and formation energy", "method": {"name": "r²SCAN", "program": "dft", "known_error": "On magnetic metals in our tests, it missed measured formation enthalpies by 0.08 eV per atom and volumes by 2% on average. Its competing phases and elements may have used any of our builds. Put on one zero, their energies agreed within 0.13 meV per atom in nine of ten, but about one magnetic run in fifty ended in another state."}, "notes": ["A learned potential took the relaxation's first steps, and DFT finished it. No distortion of lower symmetry was looked for, except any that an order of spins or orbitals brings, so the crystal may be unstable against one.", "The hull is built from a list of measured and predicted phases of these elements, in the same method. Most of those were relaxed by a learned potential and then loosely by DFT, which in a few left the potential's cell as it was.", "In our tests the cohesive energies of 22 transition metals missed by 0.4 eV per atom on average, and a compound carries its elements' errors in proportion.", "The states at the Fermi level are averaged over about 0.1 eV.", "A label such as Ru1 counts that element's sites, in the structure's order.", "The formation energy is relative to antiferromagnetic δ-Mn (lower in r²SCAN than its usual form), hcp Ru and α-Ga.", "Our list of phases has no other structure of this formula, so none was compared.", "r²SCAN can give a metal moments that are too large, or that the real one lacks, and can choose the wrong order."], "structure": {"cell": {"a": 4.23, "b": 12.697, "c": 5.992}, "sites": [["Mn", "2a", 0, 0, 0], ["Ru", "4l", 0, 0.5, 0.251], ["Ru", "8n", 0, 0.1669, 0.2499], ["Ga", "2d", 0, 0, 0.5], ["Ga", "4i", 0, 0.3365, 0], ["Ga", "4j", 0, 0.3345, 0.5]], "relaxed_in": "r²SCAN", "before_relaxation": {"source": "a calculated one from the Alexandria database", "space_group": "Cmmm", "cell": {"a": 4.271, "b": 12.809, "c": 6.045}, "sites": [["Mn", "2a", 0, 0, 0], ["Ru", "4l", 0, 0.5, 0.2497], ["Ru", "8n", 0, 0.1664, 0.2493], ["Ga", "2d", 0, 0, 0.5], ["Ga", "4i", 0, 0.3365, 0], ["Ga", "4j", 0, 0.3344, 0.5]]}}, "values": {"formation_energy_eV_per_atom": -0.336, "energy_above_hull_meV_per_atom": 0, "cohesive_energy_eV_per_atom": 4.94, "band_gap_eV": 0.0, "states_at_fermi_level_per_eV_per_atom": 0.74, "unenhanced_sommerfeld_coefficient_mJ_per_K2_per_mol_of_atoms": 1.74, "density_g_per_cm3": 10.42, "volume_Å3_per_atom": 13.41, "magnetic_order": "antiferromagnetic", "kind_of_order_is_decided_in_this_method": true, "net_moment_μB_per_formula_unit": 0.0, "dimensions_of_bonding": 3, "is_polar": false, "nearest_neighbours_Å": {"Ru–Ga": 2.56, "Mn–Ru": 2.6}, "neighbours": {"Mn": "8 Ru at 2.60 Å and 6 Ga (4 at 2.96 and 2 at 3.00 Å)", "Ru1": "6 Ga (2 at 2.56, 2 at 2.58 and 2 at 2.59 Å), 2 Mn at 2.60 Å and 6 Ru (1 at 2.98, 4 at 2.99 and 1 at 3.01 Å)", "Ru2": "7 Ga (4 at 2.59, 2 at 2.60 and 1 at 2.62 Å), 1 Mn at 2.60 Å and 6 Ru (5 at 2.99 and 1 at 3.00 Å)", "Ga1": "8 Ru (4 at 2.59 and 4 at 2.60 Å), 4 Ga at 2.98 Å and 2 Mn at 3.00 Å", "Ga2": "8 Ru (2 at 2.56, 4 at 2.59 and 2 at 2.62 Å), 2 Mn at 2.96 Å and 4 Ga (2 at 3.00 and 2 at 3.05 Å)", "Ga3": "8 Ru (2 at 2.58, 4 at 2.59 and 2 at 2.60 Å) and 6 Ga (2 at 2.98, 2 at 3.00 and 2 at 3.01 Å)"}, "lowest_mixture_of_other_formulas": [{"formula": "MnRu4Ga3", "space_group": "I4/mmm", "share_of_atoms": 0.667, "formation_energy_eV_per_atom": -0.336, "structure_is_from": "Alexandria"}, {"formula": "RuGa2", "space_group": "Fddd", "share_of_atoms": 0.25, "formation_energy_eV_per_atom": -0.439, "structure_is_from": "the Materials Project"}, {"formula": "Ru", "share_of_atoms": 0.083}], "energy_above_that_mixture_meV_per_atom": -2}, "notes_on_the_results": {"notes": ["The relaxed crystal is itself among the listed phases, one from Alexandria."]}, "run_times": {"relaxation_and_ground_state": ["The learned potential PET-OMat, first guess at the structure, which DFT may not use (12 atoms): 8 s on 4 vCPUs (AMD EPYC).", "r²SCAN single point (12 atoms, 72 k-points, spin-polarised): 16 s on 4 vCPUs (AMD EPYC).", "r²SCAN single point, 14 runs (spin-polarised): from 8 s (12 atoms, 270 k-points, light settings) to 55 s (24 atoms, 280 k-points) on 16 vCPUs (AMD EPYC), summing to 4.7 min.", "r²SCAN relaxation, 3 runs (spin-polarised): from 18 s (12 atoms, 216 k-points, 5 steps) to 90 s (24 atoms, 280 k-points, 4 steps) on 16 vCPUs (AMD EPYC), summing to 2.2 min.", "r²SCAN single point with band energies (24 atoms, 280 k-points, bands at 216 k-points, spin-polarised): 99 s on 16 vCPUs (AMD EPYC).", "Together these used 2.3 vCPU-hours."]}}